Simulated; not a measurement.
{"formula": "KIn2F7", "space_group": "Immm", "property": "Bader charges", "method": {"name": "r²SCAN, with Bader's analysis of the density", "program": "our DFT code", "known_error": "In our tests on over 100 crystals, our DFT code's and VASP's mean charges of an element differed by 0.01 e in the median, and by about 0.3 e at most, in perchlorates, where our DFT code's match a calculation with all the electrons."}, "notes": ["A Bader charge is not an oxidation state: in a salt it's usually smaller, and in an alloy it also counts how the atoms share the space.", "Our own script averages the atoms' charges, and gives any maximum of the density on a bond between two like atoms of a non-metal or metalloid to those atoms.", "The remaining notes are on the crystal's structure and ground state.", "The gap of a halide in r²SCAN is typically 25 to 35% too narrow, by our tests."], "structure": {"cell": {"a": 6.662, "b": 8.186, "c": 10.788}, "sites": [["K", "2a", 0, 0, 0], ["K", "2d", 0.5, 0, 0.5], ["In", "8l", 0, 0.2465, 0.308], ["F", "4h", 0, 0.2004, 0.5], ["F", "4i", 0, 0, 0.2601], ["F", "4j", 0.5, 0, 0.1666], ["F", "16o", 0.1888, 0.2696, 0.1438]], "relaxed_in": "r²SCAN", "starting_structure": "a measured one from the Crystallography Open Database"}, "values": {"mean_charges_e": {"K": 0.92, "In": 2.23, "F": -0.77}, "mean_basin_volumes_Å3": {"K": 20.3, "In": 10.7, "F": 14.9}}, "ground_state": {"method": "r²SCAN", "program": "our DFT code", "energy_above_hull_meV_per_atom": 0, "magnetic_order": "none"}, "notes_on_the_results": {"notes": ["The remaining notes are on the crystal's structure and ground state.", "The crystal's relaxation began in space group P2_1/m with 40 atoms in the primitive cell, and ended within 0.03 Å of the higher symmetry of space group Immm."]}, "run_times": {"this_property": ["Our DFT code, r²SCAN single point with Bader charges (20 atoms, 144 k-points): 29 s on 4 vCPUs (AMD EPYC)."]}}